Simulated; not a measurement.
{"material": "P6₃/mmc TaS₂(0001) on I4/mmm NbPd₃(001)", "family": "joints between two conductors", "design": {"substrate": "NbPd3", "film": "TaS2", "fit": 1}, "method": "One abrupt interface between two stoichiometric slabs in vacuum, at 0 K, with the film strained to the substrate. Indices are on the axes of each space group's standard setting. Each crystal was relaxed beforehand in r²SCAN+rVV10 in VASP. The learned potential PET-MAD ranked its faces and endings, and with D3 chose the arrangement, and but for magnetic metals and some other magnets set the film's thinning and inner displacements and each slab's far face, which DFT holds as they are. r²SCAN+rVV10 in our DFT code (PAW, 480 eV, dipole correction) relaxed up to 6 Å on each side of the interface, and the same atoms of each slab alone, for up to three pairs of endings. The values are those of the pair with the highest work of separation less the cost of its two cuts, which is the potential's less what the bare slabs gain in DFT.", "check_against_measurements": {"summary": "The works were compared with published values for 30 pairs. The 6 pairs of solid elements, whose values rest on estimated surface energies, were 0.27 J/m² off (root mean square), but the 24 of a metal on a carbide, nitride or boride, mostly measured as liquid drops and then raised by 28% (the median by which the solid metals' calculated surface energies exceed their liquids' measured surface tensions), were 1.3 J/m² too high on average, and their differences hardly beat predicting none (1.15 against 1.26 J/m²). The work functions of 41 faces, nearly all of elements, were 0.31 eV off, and 0.11 eV too low on average. Works between other compounds, and the distance, are unchecked. About a fifth of the library was added after this comparison: most of its magnets, ordered alloys and semimetals, every crystal of over 24 atoms, and those with Pr, Nd or a noble gas.", "properties": {"work of separation": {"bar": "missed, with an error in a change of 1.18 J/m², against a bar of 0.45 and 1.44 for predicting no change", "least_change_taken_as_resolved": "1.45 J/m²"}, "contact potential": {"bar": "missed, with an error in a change of 0.41 eV, against a bar of 0.30 and 0.82 for predicting no change", "least_change_taken_as_resolved": "0.45 eV"}}}, "warnings": ["Nothing tests how far the two crystals would react in time, or whether this interface could be grown. Other faces, endings or oxygen contents can give very different values."], "substrate": {"formula": "NbPd3", "space_group": "I4/mmm", "lattice_lengths_A": [3.896, 3.896, 7.995], "face": "(001)", "cells_in_the_ending": 1, "outer_planes_before_relaxing": "NbPd, Pd₂ at 2.0 Å", "on_the_relaxed_bare_face": "each element's outermost atom lies at a depth of 0.0 Å for Pd and 0.0 Å for Nb", "bare_work_function_eV": 4.78}, "film": {"formula": "TaS2", "space_group": "P6_3/mmc", "lattice_lengths_A": [3.322, 3.322, 12.152], "face": "(0001)", "cells_in_the_ending": 1, "outer_planes_before_relaxing": "S, Ta at 1.6 Å", "on_the_relaxed_bare_face": "each element's outermost atom lies at a depth of 0.0 Å for S and 1.6 Å for Ta", "note": "The lattice lengths are the unstrained crystal's, and the bare levels the strained film's.", "bare_work_function_eV": 6.04}, "fit": "5 cells of TaS₂(0001) on 3 of NbPd₃(001), with [1-100] along [110], in 45.5 Å² and 66 atoms; the film is strained by −0.5% and −4.2% in the plane and +2.1% along its normal", "values": {"work_of_separation_J_per_m2": 2.5, "shortest_distance_across_A": 2.37, "contact_potential_eV": 1.26}, "standard_errors": {}, "definitions": {"work_of_separation_J_per_m2": "The energy to part the interface into two relaxed slabs, with the film still strained.", "shortest_distance_across_A": "The shortest distance between an atom of the substrate and one of the film.", "contact_potential_eV": "The film's work function less the substrate's, on the bare faces that join."}, "search": ["the learned potential PET-MAD, with D3's dispersion, relaxed 32 placings of 2 pairs of endings, and has a work of separation of 2.72 J/m² for this one", "NbPd₃ ends, before relaxing and in one cell of its face, in NbPd, Pd₂ at 2.0 Å", "TaS₂ ends, before relaxing and in one cell of its face, in S, Ta at 1.6 Å"], "other_endings": ["in the same DFT with NbPd₃ ending in Pd₂, NbPd at 2.0 Å, which ranks 0.74 J/m² behind: contact potential +1.64 eV and work of separation 1.76 J/m², with a bare work function of 4.40 eV for NbPd₃ and S–Pd nearest across (its joined cell's furthest atom, of Ta, moved 0.13 Å)"], "bonding": "shortest distance across 2.37 Å (S–Pd, the film's atom first); contacts within 1.17 times their covalent radii and 0.7 Å of both atoms' shortest: S–Pd 11.0 per nm² at 2.37–2.63 Å, S–Nb 15.4 per nm² at 2.49–2.72 Å", "structure": {"cell_A": [[3.896, 3.896, 0.0], [-7.793, 3.896, 0.0], [0.0, 0.0, 34.56]], "symbols": "Pd Pd Nb Pd Pd Pd Nb Pd Pd Pd Nb Pd Pd Pd Nb Pd Pd Pd Nb Pd Pd Pd Nb Pd Pd Pd Nb Pd Pd Pd Nb Pd Pd Pd Nb Pd S Ta S S Ta S S Ta S S Ta S S Ta S S Ta S S Ta S S Ta S S Ta S S Ta S", "substrate_atoms": 36, "positions_from_the_learned_potential_A": [[-1.95, 3.9, 6.69], [-3.89, 5.85, 6.69], [-3.89, 3.9, 8.54], [-1.95, 5.85, 8.56], [-3.89, 5.84, 10.57], [-1.95, 3.9, 10.57], [-1.94, 5.84, 12.55], [-3.89, 3.89, 12.56], [-1.94, 3.86, 14.58], [-3.85, 5.84, 14.51], [-4.01, 3.94, 16.54], [-1.97, 5.76, 16.52], [-5.84, 3.9, 6.69], [0.0, 1.95, 6.69], [0.0, 0.0, 8.54], [1.95, 1.95, 8.56], [0.0, 1.95, 10.57], [-5.84, 3.9, 10.57], [-5.84, 5.85, 12.57], [-3.9, 7.79, 12.54], [-5.86, 3.9, 14.53], [0.0, 1.92, 14.53], [-7.62, 4.05, 16.77], [2.07, 2.07, 16.38], [1.95, 3.9, 6.69], [-3.89, 1.95, 6.69], [0.0, 3.9, 8.54], [-1.95, 1.95, 8.56], [-3.89, 1.95, 10.57], [1.95, 3.9, 10.57], [-1.95, 1.96, 12.55], [-0.01, 3.9, 12.56], [1.95, 3.94, 14.51], [-0.03, 5.85, 14.58], [0.04, 3.77, 16.53], [-2.03, 1.92, 16.53], [2.26, 4.56, 27.87], [0.95, 3.25, 26.28], [2.26, 4.56, 24.71], [0.46, 5.1, 21.77], [1.01, 3.3, 20.19], [0.43, 5.1, 18.6], [-3.98, 3.0, 27.87], [-1.39, 5.59, 26.28], [-3.97, 3.0, 24.71], [-5.79, 3.57, 21.73], [-1.37, 5.63, 20.21], [-5.74, 3.52, 18.49], [-0.86, 3.78, 27.87], [-2.17, 2.47, 26.28], [-0.86, 3.78, 24.71], [-2.67, 4.32, 21.77], [-2.13, 2.49, 20.22], [-2.66, 4.29, 18.6], [-6.31, 5.34, 27.87], [-7.62, 4.03, 26.28], [-6.31, 5.34, 24.71], [-0.29, 1.97, 21.73], [-7.55, 4.1, 20.13], [-0.34, 2.02, 18.49], [-3.2, 6.12, 27.87], [-4.51, 4.81, 26.28], [-3.2, 6.12, 24.71], [-4.96, 6.69, 21.72], [-4.46, 4.87, 20.18], [-5.0, 6.65, 18.55]], "relaxed_positions_A": [[-1.95, 3.9, 6.69], [-3.89, 5.85, 6.69], [-3.89, 3.9, 8.54], [-1.95, 5.85, 8.56], [-3.89, 5.84, 10.57], [-1.95, 3.9, 10.57], [-1.94, 5.84, 12.53], [-3.89, 3.89, 12.56], [-1.93, 3.89, 14.58], [-3.86, 5.86, 14.53], [-3.99, 3.97, 16.47], [-1.93, 5.76, 16.6], [-5.84, 3.9, 6.69], [0.0, 1.95, 6.69], [0.0, 0.0, 8.54], [1.95, 1.95, 8.56], [0.0, 1.95, 10.57], [-5.84, 3.9, 10.57], [-5.83, 5.85, 12.55], [-3.9, 7.79, 12.52], [-5.86, 3.89, 14.51], [-0.0, 1.93, 14.51], [-7.71, 3.99, 16.67], [1.99, 1.99, 16.42], [1.95, 3.9, 6.69], [-3.89, 1.95, 6.69], [0.0, 3.9, 8.54], [-1.95, 1.95, 8.56], [-3.89, 1.95, 10.57], [1.95, 3.9, 10.57], [-1.95, 1.95, 12.53], [-0.0, 3.91, 12.56], [1.96, 3.93, 14.52], [-0.01, 5.86, 14.59], [0.07, 3.79, 16.48], [-2.02, 1.96, 16.59], [2.19, 4.53, 27.84], [0.88, 3.22, 26.26], [2.19, 4.53, 24.68], [0.42, 5.08, 21.74], [0.97, 3.28, 20.17], [0.39, 5.05, 18.6], [-4.04, 2.97, 27.84], [-1.46, 5.56, 26.26], [-4.04, 2.97, 24.68], [-5.82, 3.54, 21.7], [-1.41, 5.62, 20.17], [-5.78, 3.5, 18.46], [-0.93, 3.75, 27.84], [-2.24, 2.44, 26.26], [-0.93, 3.75, 24.68], [-2.7, 4.3, 21.73], [-2.16, 2.47, 20.17], [-2.72, 4.27, 18.59], [-6.38, 5.31, 27.84], [-7.69, 4.0, 26.26], [-6.38, 5.31, 24.68], [-0.34, 1.95, 21.71], [-7.6, 4.08, 20.1], [-0.38, 2.0, 18.47], [-3.26, 6.09, 27.84], [-4.57, 4.78, 26.26], [-3.26, 6.09, 24.68], [-5.0, 6.67, 21.71], [-4.5, 4.85, 20.16], [-5.04, 6.64, 18.54]], "largest_force_eV_per_A": 0.01}, "run_times": ["structure search with the learned potential PET-MAD and D3 (66 atoms): 132 s on 16 vCPUs (AMD EPYC).", "r²SCAN+rVV10 relaxation of a slab in our DFT code, 5 runs (30 to 66 atoms): 22 to 439 s each on 16 vCPUs (AMD EPYC, Intel Xeon).", "r²SCAN+rVV10 single point of a slab in our DFT code, 5 runs (30 to 66 atoms): 22 to 159 s each on 16 vCPUs (AMD EPYC, Intel Xeon)."]}